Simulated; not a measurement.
{"formula": "Cu2Cd0.5Zn0.5GeS4", "space_group": "Pmn2_1", "property": "random alloy", "of": {"alloy": "Cu2Cd1-xZnxGeS4", "x": 0.5}, "method": {"name": "r²SCAN on a special quasirandom cell of 128 atoms, at 0 K and without the entropy of mixing; the gap is HSE06's without spin–orbit coupling, self-consistent on one k-point, plus what a dense mesh adds in the end members, and with degenerate band edges averaged", "program": "The DFT code, and icet 4.0 for the arrangement", "known_error": "In our tests on 80 compounds of Cu or Ag, HSE06 missed the measured gap by 0.35 eV on average, and was usually too narrow; in 15 alloys, mostly of tetrahedral semiconductors, its bowing was 0.2 eV off on average."}, "notes": ["In our tests two codes' mixing energies differed by up to 1.3 meV per atom, which here would be 0.04 eV in the interaction parameter.", "The distances are means over each shared site's 4 nearest atoms."], "values": {"band_gap_eV": 1.74, "band_gap_with_spin_orbit_eV": 1.73, "gap_type": "direct", "valence_top_at": "Γ", "conduction_bottom_at": "Γ", "bowing_at_this_x_eV": -0.04, "end_members_gaps_in_this_structure_eV": {"Cu2CdGeS4": 1.68, "Cu2ZnGeS4": 1.77}, "mixing_energy_meV_per_atom": 2.4, "interaction_parameter_eV_per_shared_site": 0.077, "formation_energy_eV_per_atom": -0.538, "density_g_per_cm3": 4.52, "volume_Å3_per_atom": 19.16, "volume_above_vegards_law_percent": 0.0, "mean_nearest_neighbour_distances_Å": {"Cd–S": 2.54, "Zn–S": 2.36}}, "structure": {"cell": {"a": 7.557, "b": 6.51, "c": 6.231}, "sites": [["Cu", "4b", 0.2492, 0.1713, 0], [{"Cd": 0.5, "Zn": 0.5}, "2a", 0, 0.3423, 0.4945], ["Ge", "2a", 0, 0.6723, 0.994], ["S", "2a", 0, 0.3431, 0.8871], ["S", "2a", 0, 0.691, 0.3548], ["S", "4b", 0.2367, 0.8416, 0.8657]], "relaxed_in": "r²SCAN", "starting_structure": "one between the relaxed Cu2CdGeS4 and Cu2ZnGeS4, both begun in the structure of Cu2CdGeS4, which is a measured one from the Crystallography Open Database"}, "ground_state": {"method": "r²SCAN", "program": "dft", "energy_above_hull_meV_per_atom": 5}, "notes_on_the_results": {"notes": ["The structure is the supercell's average, in Cu2CdGeS4's symmetry, and the atoms lie up to 0.13 Å from its sites. A learned potential took the relaxation's first steps, and DFT finished it.", "The formation energy is relative to fcc Cu, hcp Cd, hcp Zn, diamond Ge and orthorhombic S₈."]}, "run_times": {"this_property": ["r²SCAN single point (16 atoms, 36 k-points, spin-polarised): 7 s on 16 vCPUs (AMD EPYC).", "r²SCAN single point, 2 runs (16 atoms): 37 s (120 k-points) and 46 s (128 k-points) on 4 vCPUs (Intel Xeon 6975P-C).", "r²SCAN relaxation (16 atoms, 72 k-points, 4 steps): 25 s on 4 vCPUs (AMD EPYC 9R45).", "r²SCAN single point with band energies, 2 runs (16 atoms, 72 k-points): 19 s (bands at 4 k-points) and 41 s (bands at 95 k-points) on 4 vCPUs (AMD EPYC 9R45).", "The learned potential PET-MAD, first guess at the structure, which DFT may not use (16 atoms): 10 s on 4 vCPUs (AMD EPYC).", "r²SCAN single point, 7 runs (16 atoms): from 47 s (36 k-points, spin-polarised) to 65 s (192 k-points) on 4 vCPUs (Intel Xeon), summing to 6.5 min.", "r²SCAN relaxation, 2 runs (4 steps): 25 s (16 atoms, 72 k-points) and 3.4 min (128 atoms, 2×2×2 k-mesh) on 16 vCPUs (Intel Xeon).", "r²SCAN relaxation, 2 runs (16 atoms): 27 s (24 k-points, 5 steps) and 29 s (36 k-points, 2 steps) on 4 vCPUs (Intel Xeon).", "r²SCAN single point with band energies, 2 runs: 23 s (16 atoms, 96 k-points, bands at 95 k-points) and 44 s (128 atoms, 1 k-point, bands at 1 k-point) on 16 vCPUs (Intel Xeon).", "r²SCAN single point with band energies, 3 runs (16 atoms): from 26 s (8 k-points, bands at 3 k-points) to 44 s (96 k-points, bands at 4 k-points) on 4 vCPUs (Intel Xeon), summing to 97 s.", "The learned potential PET-MAD, relaxations of the shaken end members, with the choice of their supercell (128 atoms): 41 s on 4 vCPUs (AMD EPYC).", "HSE06 single point with band energies, 4 runs (16 atoms, bands at 3 k-points): from 46 s (8 k-points) to 69 s (54 k-points) on 16 vCPUs (Intel Xeon), summing to 3.8 min.", "icet and the learned potential PET-MAD, search for a special quasirandom structure, and its relaxation to start DFT from (128 atoms): 40 s on 4 vCPUs (Intel Xeon).", "r²SCAN+SOC single point with band energies, 2 runs (16 atoms, 8 k-points, bands at 3 k-points): 73 to 83 s each on 4 vCPUs (Intel Xeon).", "HSE06 single point with unfolded bands (128 atoms, 1 k-point, bands at 1 k-point): 29 min on 32 vCPUs (Intel Xeon).", "Together these used 19 vCPU-hours.", "Its runs, timed or not, include those on its pure end members."]}}